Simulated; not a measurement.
{"formula": "CaLaNi8B2", "space_group": "P6/mmm", "property": "plasma frequency and Fermi velocity", "method": {"name": "r²SCAN", "program": "The DFT code and BoltzTraP2 26.3.1", "known_error": "In our tests on 28 metals, its plasma frequencies missed the measured ones by 13% in the median and were mostly too high, most of all in the magnets Fe and FeSn, at 1.7 and 2.6 times the measured."}, "notes": ["BoltzTraP2 interpolated the bands from 126 irreducible k-points. The sums over the Fermi surface are at 300 K, without spin–orbit coupling. The plasma frequency is Drude's, unscreened. All electrons are taken to have one mean free path λ, which isn't calculated. Correlations that make electrons heavier are left out."], "structure": {"cell": {"a": 5.019, "c": 6.85}, "sites": [["Ca", "1a", 0, 0, 0], ["La", "1b", 0, 0, 0.5], ["Ni", "2d", "1/3", "2/3", 0.5], ["Ni", "6i", 0.5, 0, 0.2025], ["B", "2c", "1/3", "2/3", 0]], "relaxed_in": "r²SCAN", "starting_structure": "a calculated one, made by putting other elements into a structure from the Materials Project or the Crystallography Open Database and relaxing it with the learned potential PET-OMat"}, "values": {"plasma_frequency_eV": 3.0, "rms_fermi_velocity_1e5_m_per_s": 3.8, "resistivity_times_mean_free_path_1e-16_ohm_m2": 21.6, "lowest_plasma_frequency_eV": 2.13, "highest_plasma_frequency_eV": 4.24, "resistivity_times_mean_free_path_along_best_axis_1e-16_ohm_m2": 11.0, "resistivity_times_mean_free_path_along_worst_axis_1e-16_ohm_m2": 41.6}, "ground_state": {"method": "r²SCAN", "program": "dft", "energy_above_hull_meV_per_atom": 0, "magnetic_order": "none"}, "notes_on_the_results": {"notes": ["The plasma frequency is 2.13 eV in the ab plane and 4.24 along c, with a root mean square of 3.00. On their own k-mesh, these sums have 0.30 states per eV and atom at the Fermi level.", "The resistivity times λ is 41.6 × 10⁻¹⁶ Ω m² in the ab plane and 11.0 along c, with a harmonic mean of 21.6."]}, "run_times": {"this_property": ["r²SCAN single point with band energies (12 atoms, 384 k-points, bands at 48 k-points): 12 s on 4 vCPUs (AMD EPYC).", "r²SCAN single point with band energies, 2 runs (12 atoms, 384 k-points): 10 s (bands at 320 k-points) and 11 s (bands at 126 k-points) on 16 vCPUs (AMD EPYC).", "BoltzTraP2, band interpolation and Boltzmann transport, 2 runs (12 atoms, 8 bands): 4 s (48 irreducible k-points) and 4 s (126 irreducible k-points) on 4 vCPUs (AMD EPYC).", "Together these used 6.9 vCPU-minutes."]}}